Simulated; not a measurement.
{"formula": "Ni3(AsO4)2", "space_group": "Cmce", "property": "dielectric response", "method": {"name": "r²SCAN+U (U = 2.4 eV on Ni) finite displacements for the vibrations and the Born charges, by forces and Berry phases, and HSE06 perturbation theory for the electronic permittivity, at 0 K, in its magnetic order and averaged over that order's domains", "program": "dft", "known_error": "In our tests of this method on magnetic insulators in which HSE06 gave a value, most of them with a U, the electronic permittivity was typically 5% from the measured one (12 crystals, whose mean errors reached 10%), and the static one typically 7% (15, many measured at room temperature, whose mean errors reached 21%)."}, "notes": ["The indices and the reflectance, at normal incidence, hold well below the gap and above the vibrations, and the polarisability is by Clausius and Mossotti's relation. A single permittivity is a mean over directions, and the single index and the reflectance follow from the mean electronic permittivity. The principal indices are listed lowest first, and the birefringence is their spread.", "Tensors have x along a and y in the plane of a and b, and a Born tensor is that of the atom at its site's listed position, with a row for each direction of the field. An element's sites are numbered in the structure's order.", "The listed frequencies are harmonic, at Γ and transverse, with each degenerate set given once. Stability away from Γ wasn't calculated.", "The remaining notes are on the crystal's structure and ground state.", "In our tests on oxides of divalent Mn or Ni, the gap in r²SCAN with a U was mostly too narrow, by up to 1.8 eV.", "r²SCAN+U can choose the wrong magnetic order, or give one to a crystal that really has none."], "caution": "Some of these results are doubtful; see the notes after them.", "values": {"static_permittivity": 7.99, "electronic_permittivity": 3.82, "ionic_permittivity": 4.17, "refractive_index": 1.95, "principal_refractive_indices": [1.944, 1.955, 1.963], "birefringence": 0.019, "reflectance_below_the_gap": 0.104, "electronic_polarisability_Å3_per_formula_unit": 15.8, "static_permittivity_tensor": [[7.64, 0, 0], [0, 8.6, 0], [0, 0, 7.73]], "electronic_permittivity_tensor": [[3.82, 0, 0], [0, 3.78, 0], [0, 0, 3.86]], "born_charges_e": [{"site": "Ni1", "mean": 2.29, "tensor": [[2.87, 0, 0], [0, 1.74, -0.18], [0, -0.28, 2.26]]}, {"site": "Ni2", "mean": 2.24, "tensor": [[2.07, 0, -0.34], [0, 2.37, 0], [0, 0, 2.27]]}, {"site": "As", "mean": 3.82, "tensor": [[3.58, 0, 0], [0, 4.04, 0.23], [0, -0.22, 3.83]]}, {"site": "O1", "mean": -1.94, "tensor": [[-1.45, 0, 0], [0, -2.28, 0.67], [0, 0.77, -2.09]]}, {"site": "O2", "mean": -1.78, "tensor": [[-1.54, 0, 0], [0, -2.51, -0.63], [0, -0.58, -1.29]]}, {"site": "O3", "mean": -1.74, "tensor": [[-2.05, 0.24, 0.61], [0.29, -1.24, -0.06], [0.55, -0.04, -1.92]]}], "infrared_active_frequencies_cm-1": [145, 157, 171, 171, 190, 200, 216, 227, 255, 272, 291, 305, 312, 323, 335, 347, 350, 357, 429, 430, 461, 474, 496, 497, 653, 660, 784, 798, 812, 817, 854], "permittivity_that_each_adds": [0.0, 0.0, 0.08, 0.01, 0.04, 0.04, 0.06, 0.12, 0.55, 0.14, 0.62, 0.14, 0.2, 0.13, 0.0, 0.07, 0.0, 0.05, 0.0, 0.35, 0.02, 0.39, 0.12, 0.03, 0.21, 0.31, 0.24, 0.13, 0.01, 0.02, 0.07], "other_optical_frequencies_cm-1": [124, 138, 140, 156, 156, 173, 179, 183, 189, 192, 210, 236, 252, 252, 269, 296, 316, 323, 330, 331, 332, 333, 346, 393, 405, 411, 459, 462, 473, 476, 477, 488, 506, 527, 533, 655, 688, 780, 792, 797, 798, 811, 824, 827], "highest_polar_longitudinal_frequency_cm-1": 901}, "structure": {"cell": {"a": 5.929, "b": 11.277, "c": 8.177}, "sites": [["Ni", "4a", 0, 0, 0], ["Ni", "8e", 0.25, 0.1332, 0.25], ["As", "8f", 0, 0.1241, 0.6156], ["O", "8f", 0, 0.0021, 0.7487], ["O", "8f", 0, 0.2468, 0.7338], ["O", "16g", 0.2362, 0.1207, 0.5001]], "relaxed_in": "r²SCAN+U (U = 2.4 eV on Ni)", "starting_structure": "a measured one from the Crystallography Open Database"}, "ground_state": {"method": "r²SCAN+U", "program": "dft", "energy_above_hull_meV_per_atom": 0, "magnetic_order": "ferrimagnetic", "kind_of_order_is_decided_in_this_method": false}, "notes_on_the_results": {"notes": ["Perturbation theory here doesn't take r²SCAN with spin, so the electronic permittivity is HSE06's, on the same structure. The field's k-mesh was a little too coarse. So HSE06's response is corrected by half of the change that PBEsol+U shows from that mesh to a converged one, since HSE06's electronic permittivity changed by about that share in our tests. Uncorrected, the mean electronic permittivity is 3.79.", "Of the 4.17 that the ions add to the mean permittivity, 0.62 comes from the vibration at 291 cm⁻¹ (kinetic energy 55% Ni and 36% O), 0.55 from that at 255 cm⁻¹ (56% Ni, 32% O and 12% As) and 0.39 from that at 474 cm⁻¹ (78% O and 13% Ni). The lowest vibration that adds 0.1 or more is at 227 cm⁻¹ (60% Ni, 21% O and 19% As), and adds 0.12. The polar vibrations' mean frequency, weighted by what each adds and taken over inverse squares, is 339 cm⁻¹. That leaves out those under 190 cm⁻¹, which together add only 0.09.", "The lowest optical vibration's kinetic energy is 49% Ni, 33% As and 17% O, and the highest one's 82% O and 18% As.", "The structure's symmetry forbids piezoelectricity.", "For comparison, the crystal was relaxed again and calculated wholly in PBEsol, with a U of 6.2 eV on Ni. Its volume there is 0.2% larger. That gives a mean electronic permittivity of 4.34 and a static one of 8.73, with the lowest vibration at 118 cm⁻¹. That relaxation, and any run in PBEsol with phonons or Berry phases, count in this record's times, but not in its values.", "The remaining notes are on the crystal's structure and ground state.", "The magnetic order is undecided, since the lowest states are too close to rank with confidence."]}, "run_times": {"this_property": ["r²SCAN+U finite-difference Γ-point phonons with their ground state (26 atoms, 45 k-points, spin-polarised): 25 min on 16 vCPUs (AMD EPYC).", "r²SCAN+U single point with Berry-phase polarisation (26 atoms, 48 k-points, spin-polarised): 3.9 min on 4 vCPUs (AMD EPYC).", "r²SCAN+U single point with Berry-phase polarisation, 46 runs (26 atoms, 48 k-points, spin-polarised): 81 s to 2.5 min each on 16 vCPUs (AMD EPYC), summing to 89 min.", "HSE06 single point (26 atoms, 16 k-points, spin-polarised): 67 s on 16 vCPUs (AMD EPYC).", "HSE06 DFPT permittivity and Born charges with their ground state (26 atoms, 16 k-points, spin-polarised): 30 min on 32 vCPUs (AMD EPYC).", "PBEsol+U single point (26 atoms, 45 k-points, spin-polarised): 32 s on 4 vCPUs (AMD EPYC).", "PBEsol+U single point, 2 runs (26 atoms, 160 k-points, spin-polarised): 30 to 31 s each on 16 vCPUs (AMD EPYC).", "PBEsol+U single point with band energies, 4 runs (26 atoms, 160 k-points, spin-polarised): from 37 s (bands at 20 k-points) to 56 s (bands at 82 k-points) on 16 vCPUs (AMD EPYC), summing to 3.1 min.", "PBEsol+U DFPT permittivity and Born charges with their ground state, 2 runs (26 atoms, spin-polarised): 2.5 min (16 k-points) and 10 min (72 k-points, 288-point k-mesh for the field's response in a reduced basis) on 16 vCPUs (AMD EPYC).", "PBEsol+U relaxation (26 atoms, 45 k-points, spin-polarised, 5 steps): 19 s on 16 vCPUs (AMD EPYC).", "PBEsol+U DFPT Γ-point phonons, permittivity and Born charges with their ground state (26 atoms, 72 k-points, 288-point k-mesh for the field's response in a reduced basis, spin-polarised): 73 min on 16 vCPUs (AMD EPYC).", "Together these used 71 vCPU-hours."]}}